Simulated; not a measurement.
{"formula": "Ag8Se6S", "space_group": "Pm-3", "property": "spin–orbit splittings at the band edges", "method": {"name": "r²SCAN with spin–orbit coupling", "program": "dft", "known_error": "In our tests on 11 semiconductors with no atom heavier than tellurium, r²SCAN's split-off energies were typically 5% under the measured ones (in Carrier and Wei, arXiv:cond-mat/0403409), while its gaps are usually too narrow, and its spin splittings have had only one test against measurement (Sakano et al., arXiv:1205.3005)."}, "notes": ["The bands, and so the gap, were made self-consistent with spin–orbit coupling, with no atom moved.", "The crystal has an inversion, which with time reversal keeps every level twofold, so no band's spins are split.", "The remaining notes are on the crystal's structure and ground state.", "r²SCAN+rVV10 puts Cu's and Ag's filled d levels too high, so such a compound's gap is typically 0.6 to 1.1 eV too narrow, and can close."], "values": {"r²SCAN_gap_without_the_coupling_eV": 0.23, "r²SCAN_gap_with_the_coupling_eV": 0.23, "valence_top_at": "X", "conduction_bottom_at": "X", "valence_spin_splitting_meV": 0, "valence_spin_splitting_coefficient_α_eV_Å": 0, "conduction_spin_splitting_meV": 0, "conduction_spin_splitting_coefficient_α_eV_Å": 0}, "structure": {"cell": {"a": 7.115}, "sites": [["Ag", "8i", 0.2169, 0.2169, 0.2169], ["Se", "6f", 0.33, 0, 0.5], ["S", "1a", 0, 0, 0]], "relaxed_in": "r²SCAN+rVV10", "starting_structure": "a calculated one from the Alexandria database"}, "ground_state": {"method": "r²SCAN+rVV10", "program": "dft", "energy_above_hull_meV_per_atom": 92, "magnetic_order": "none"}, "notes_on_the_results": {"notes": ["Without the coupling, neither edge is a threefold level that lies clear of the other bands, so no split-off energy is given."]}, "run_times": {"this_property": ["r²SCAN single point, 2 runs (15 atoms): 6 s (32 k-points) and 19 s (108 k-points) on 4 vCPUs (Intel Xeon).", "r²SCAN single point with band energies, 2 runs (15 atoms, 54 k-points): 17 s (bands at 4 k-points) and 40 s (bands at 37 k-points) on 4 vCPUs (Intel Xeon).", "r²SCAN+SOC single point with band energies (15 atoms, 54 k-points, with a search for the band edges over many further k-points): 36 s on 16 vCPUs (Intel Xeon).", "Together these used 15 vCPU-minutes."]}}